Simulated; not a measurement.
{"formula": "LaCu2", "space_group": "P6/mmm", "property": "relaxed structure and ground state", "method": {"name": "r²SCAN0", "program": "dft", "in_general": "The crystal is relaxed with density functional theory in a plane-wave PAW code, using r²SCAN0, a hybrid of r²SCAN with a quarter of exact exchange, with spin. DFT starts from a learned potential's guess (PET-MAD or PET-OMat) where that lies near the starting structure, and from the starting structure too where the guess goes far. A few collinear magnetic orders are tried wherever a moment survives, and the relaxation keeps the starting symmetry unless such an order lowers it. All this is at 0 K, for perfectly ordered crystals, without zero-point energy, spin–orbit coupling, a Hubbard U or long-range dispersion forces. Here r²SCAN relaxes each crystal first and searches its magnetic orders. r²SCAN0 then relaxes it again on a coarser k-mesh, and its energy is corrected to the usual mesh by the change that r²SCAN shows between the two. In HSE06, where we tested it, that leaves an error of about 2 meV per atom in an insulator, and up to 20 in a metal. Where both functionals give a crystal no moments and a gap of over 0.15 eV, and r²SCAN shows that the coarser mesh displaces its structure, that is corrected in the same way."}, "notes": ["r²SCAN0 began from r²SCAN's result, and ran on a coarser k-mesh. Its energy is corrected to the usual mesh by the change that r²SCAN shows between the two, which in a metal leaves it uncertain by 5 to 20 meV per atom."], "values": {"volume_Å3_per_atom": 21.0, "density_g_per_cm3": 7.01, "formation_energy_eV_per_atom": -0.194, "band_gap_eV": 0.0, "magnetic_order": "none"}, "structure": {"cell": {"a": 4.344, "c": 3.856}, "sites": [["La", "1a", 0, 0, 0], ["Cu", "2d", "1/3", "2/3", 0.5]], "relaxed_in": "r²SCAN0", "starting_structure": "a measured one from the Crystallography Open Database", "before_relaxation": {"space_group": "P6/mmm", "cell": {"a": 4.345, "c": 3.819}, "sites": [["La", "1a", 0, 0, 0], ["Cu", "2d", "1/3", "2/3", 0.5]]}}, "measured": ["Measured at an unlisted temperature: a = 4.345 Å and c = 3.819 Å (Cirafici and Palenzona, Journal of the Less-Common Metals 53, 199, 1977; COD 1524225). The relaxed volume is 0.9% larger."], "notes_on_the_results": {"notes": ["Relaxed LaCu₂: space group P6/mmm, 3 atoms in the primitive cell, 21.00 Å³ per atom, 7.01 g/cm³", "Neighbours: La has 12 Cu at 3.16 Å and 2 La at 3.86 Å. Cu has 3 Cu at 2.51 Å and 6 La at 3.16 Å.", "Formation energy: −0.194 eV per atom, from double hcp La (space group P6_3/mmc) and fcc Cu (space group Fm-3m).", "Magnetism: no moments. No lower state with moments came from a search in r²SCAN.", "r²SCAN had relaxed the crystal to 20.64 Å³ per atom.", "Band gap (r²SCAN0): none, so it is a metal."]}, "run_times": {"this_calculation": ["r²SCAN single point, 12 runs: from 2 s (3 atoms, 640 k-points, light settings) to 25 s (3 atoms, 576 k-points, spin-polarised, light settings) on 4 vCPUs, summing to 2.3 min.", "r²SCAN relaxation (3 atoms, 810 k-points, 5 steps): 33 s on 4 vCPUs (Intel Xeon).", "r²SCAN relaxation (3 atoms, 4,352 k-points, 5 steps): 18 s on 16 vCPUs (AMD EPYC).", "r²SCAN0 relaxation (3 atoms, 392 k-points, 4 steps): 4.7 min on 16 vCPUs (AMD EPYC).", "Together these used 90 vCPU-minutes."]}}